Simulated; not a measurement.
{"formula": "HgCdTe2", "space_group": "P-4m2", "property": "point defect", "of": {"defect": "Hg vacancy"}, "method": {"name": "r²SCAN+rVV10 supercell at one k-point, searched from several starting structures in PBEsol, corrected for its size, and set against HSE06's band edges", "program": "VASP 6.6.1, with our DFT code for the band edges and the permittivity, and pydefect 0.10.1 for the correction", "known_error": "This sort of defect wasn't checked systematically, but donors' levels deeper than 0.1 eV were 0.4 eV from measured ones on average, and anion vacancies' 0.6 eV; formation energies were 0.5 eV off for Schottky and Frenkel pairs, nearly all in halides, and a like calculation of neutral oxygen vacancies was 0.8 eV off."}, "notes": ["Only the nearest neighbours are listed, so longer bonds may be left out.", "The remaining notes are on the crystal's structure and ground state.", "The ground state's two gaps alone don't show whether spin–orbit coupling has inverted the bands.", "With spin–orbit coupling a gap in r²SCAN+rVV10 is usually too narrow, unless the bands are inverted, so it needn't be nearer the real one than the gap without."], "caution": "Some of these results are doubtful; see the notes after them.", "values": {"host_band_gap_eV": 0.72, "stable_charges": [0, -2], "transition_levels": [{"charges": "0/-2", "above_valence_band_eV": 0.25, "below_conduction_band_eV": 0.47}], "formation_energy_with_fermi_level_at_valence_band_top_eV": {"+4": 2.17, "+3": 1.86, "+2": 1.62, "0": 1.34, "-2": 1.85}, "formation_energy_with_fermi_level_in_mid_gap_eV": 1.13, "growth_for_these_energies": {"favours_the_defect": "most", "chemical_potentials_from_elements_at_0_K_eV": {"Hg": -0.32}, "in_equilibrium_with": ["the phases into which the crystal would decompose, in its place", "elemental Te", "solid HgTe from the Materials Project"]}, "opposite_growth": {"chemical_potentials_from_elements_at_0_K_eV": {"Hg": 0.0}, "in_equilibrium_with": ["the phases into which the crystal would decompose, in its place", "elemental Hg"], "adds_to_formation_energy_eV": 0.32}}, "structure": {"cell": {"a": 4.615, "c": 6.511}, "sites": [["Hg", "1a", 0, 0, 0], ["Cd", "1c", 0.5, 0.5, 0.5], ["Te", "2g", 0, 0.5, 0.2511]], "relaxed_in": "r²SCAN+rVV10", "starting_structure": "an ordered model of a disordered alloy, made by putting other elements into a structure from the Materials Project or the Crystallography Open Database and relaxing it with the learned potential PET-OMat"}, "ground_state": {"method": "r²SCAN+rVV10", "program": "our DFT code", "energy_above_hull_meV_per_atom": 5, "magnetic_order": "none"}, "notes_on_the_results": {"notes": ["Charges from +4 to −2 were calculated, in a supercell of 48 atoms whose images lie 12.2 Å apart. There, at one mean-value k-point, away from Γ, VASP relaxed 25 defect structures with PBEsol, and then, with r²SCAN+rVV10, the best at each charge that the defect held. A relaxation stops, often at its first step in the second functional, once it is predicted to gain under 4 meV more in the first or 8 meV in the second, and that gain is counted. One that runs out of steps may have up to 50 meV left. The size correction (after Kumagai and Oba) uses a static permittivity of 15.3 to 17.5 by axis. Across a direct gap of only 0.34 eV that permittivity may be too large, and so the correction too small.", "Aligned by the mean electrostatic potential, HSE06's valence-band top lies 0.21 eV below r²SCAN+rVV10's, and its conduction-band bottom 0.22 eV above r²SCAN+rVV10's, whose gap is 0.29 eV with the supercell's settings. These values leave out spin–orbit coupling, which narrows the ground state's gap by 0.24 eV. Unless it is said below, a deep level stays put while those edges move, so its depth changes by that edge's shift.", "The level (0/−2) takes more than one electron at once (negative U), and there the charge −1 lies 0.19 eV higher by a hydrogen-like estimate. No positive state was found to be stable in the gap (though the crossing (+2/0) lies only 0.14 eV inside the valence band).", "At a charge of −2, its 4 nearest Te (at first 2.83 Å away) move about 0.3 Å inwards. At a charge of 0, its 4 nearest Te (at first 2.83 Å away) move by 0.3 to 0.7 Å inwards, and two Te have formed a bond of 2.85 Å.", "At a charge of +2 it or the atoms near it can rearrange, but the best such structure that was found misses being stable by 0.28 eV where it comes nearest: one Te atom nearby moves 2.1 Å towards the site, and then has 2 Te at 2.80 Å and 1 Cd at 3.05 Å.", "These energies put the crystal 5 meV per atom above its competing phases of other formulas, which is within the functional's error, so it is taken as level with them, which narrows the chemical potentials' range or fixes them.", "At a charge of 0 at least one starting structure didn't settle, or rearranged the whole cell, and is left out. At a charge of 0 or above, the vacancy's holes can bond the anions around it in many ways. So further starting structures brought those anions together, or moved one towards the empty site. The most promising new structures, if any, were also relaxed in r²SCAN+rVV10, and count where it finds them clearly lower. A still lower one isn't ruled out.", "Another form of this crystal is 1 meV per atom lower, so this one may be unstable to a distortion that this supercell can't hold.", "The remaining notes are on the crystal's structure and ground state.", "In r²SCAN+rVV10, a gap as narrow as this crystal's is often half the real one, or less."]}, "run_times": {"this_property": ["Our DFT code, r²SCAN single point, 2 runs (4 atoms): 6 s (64 k-points) and 9 s (256 k-points) on 4 vCPUs (AMD EPYC).", "Our DFT code, r²SCAN single point with band energies, 4 runs (4 atoms): from 7 s (150 k-points, bands at 3 k-points) to 12 s (150 k-points, bands at 90 k-points) on 4 vCPUs (AMD EPYC), summing to 34 s.", "Our DFT code, HSE06 single point (4 atoms, 108 k-points): 16 s on 16 vCPUs (AMD EPYC).", "Our DFT code, r²SCAN DFPT Γ-point phonons, permittivity and Born charges with their ground state (4 atoms, 256 k-points, 1,372-point k-mesh for the density and further k-points of its own for the field's response): 25 s on 16 vCPUs (AMD EPYC).", "pydefect, finite-size charge corrections, 24 runs: 1 to 3 s each on 4 vCPUs, summing to 51 s.", "Its runs, timed or not, include those on the perfect crystal, and any on an element, but not those behind its hull of competing phases."]}}